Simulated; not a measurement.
{"material": "amorphous Si₅₈H₃₇O₅ at 1.886 g/cm³", "family": "covalent amorphous films", "design": {"base": "Si", "second": "O", "second_percent": 5, "third": "H", "third_percent": 37, "fourth": null, "fourth_percent": 0, "packing": 88}, "nominal_atomic_percent": {"H": 37.0, "O": 5.0, "Si": 58.0}, "method": "One cell of this glass, which learned potentials quenched from the melt and DFT then relaxed. One cell's values scatter about the glass's. Springs hindered gas molecules from forming while it was hot, and O from bonding to C or H. The density is an input. So fast a quench leaves far more dangling bonds than a real film has, and the composition may really crystallise or unmix. VASP then calculated the cells in r²SCAN+rVV10 at one k-point, without spin. A cell counts as relaxed if no force is over 0.15 eV/Å. A learned potential proposes how the ions follow a strain or a field, and directions in which it slides are pinned. That can leave one cell's modulus a fifth too high. The moduli are Voigt's averages, an upper bound. Neighbours are counted within 0.4 Å of the sum of their covalent radii but not across four-membered rings, and their means are over the atoms other than hydrogen. The mean bond length averages each kind of bond's median, and leaves out bonds to hydrogen. The formation energy is from the elements' crystals and molecules, whose runs had their own cutoff and k-meshes, with no correction. The electrons' responses are plain r²SCAN's. The spectrum is of independent electrons on a finer mesh, with the empty bands raised by HSE06's shift. The index is at 633 nm, from ε∞ in a finite field, with that spectrum's dispersion. A defect's absorption can pull a cell's index below √ε∞.", "check_against_measurements": {"summary": "Against measurements on deposited films, at their measured densities, this method's mean error, and its root-mean-square error in a change, were: Young's modulus 15% high and 31% (9 cases, and 4 with no value); index 31% high and 76% (10 cases, and 7 with no value); dielectric constant κ 4% low and 23% (13 cases, and 1 with no value). Over amorphous materials of all sorts, they were 1% high and 2% for 50 bond lengths, and 1% high and 13% for 53 coordination numbers. The index did no better than predicting no change. No formation energy or thermal conductivity was compared.", "properties": {"Young's modulus": {"bar": "missed, with an error in a change of 31%, against a bar of 22% and 143% for predicting no change", "least_change_taken_as_resolved": "37%"}, "dielectric constant κ": {"bar": "missed, with an error in a change of 23%, against a bar of 15% and 40% for predicting no change", "least_change_taken_as_resolved": "27%"}, "mean bond length": {"bar": "missed, with an error in a change of 2.7% among films, against a bar of 2% and 22% for predicting no change", "least_change_taken_as_resolved": "4%"}, "mean coordination number": {"bar": "missed, with an error in a change of 13% (15% among films), against a bar of 10% and 69% for predicting no change", "least_change_taken_as_resolved": "17%"}}, "failed": {"refractive index": "an error in a change of 76%, against a bar of 3.5% and 18% for predicting no change"}}, "atoms_in_the_cell": {"H": 50, "O": 7, "Si": 78}, "density_g_per_cm3": 1.886, "youngs_modulus_gpa": 57.116, "mean_coordination": 3.835, "mean_bond_length_angstrom": 2.281, "formation_energy_ev_per_atom": -0.053, "pressure_gpa": 0.852, "bulk_modulus_gpa": 37.129, "shear_modulus_gpa": 22.964, "failures": [], "structure_from_the_learned_potential": {"cubic_cell_side_angstrom": 12.748, "positions_angstrom": {"H": [[4.712, 4.915, 9.067], [12.52, 6.252, 2.603], [6.495, 2.022, 8.684], [7.932, 1.729, 0.764], [9.629, 10.777, 0.419], [3.369, 10.779, 3.425], [5.778, 4.597, 7.046], [9.359, 2.56, 4.814], [7.925, 9.218, 6.66], [6.882, 0.167, 2.994], [2.466, 8.539, 2.81], [0.026, 11.211, 4.338], [9.23, 8.132, 0.639], [6.277, 6.614, 9.423], [7.005, 11.707, 7.034], [1.785, 9.515, 4.621], [3.563, 12.015, 9.701], [2.172, 0.228, 11.779], [7.81, 7.565, 2.273], [5.362, 3.503, 0.255], [2.182, 6.247, 2.785], [0.252, 7.999, 4.659], [0.729, 11.953, 2.715], [9.054, 5.642, 2.342], [7.328, 0.604, 5.355], [9.09, 11.728, 8.58], [4.246, 6.547, 7.356], [5.555, 10.902, 2.835], [7.147, 5.902, 5.555], [4.187, 1.48, 10.074], [1.393, 10.511, 6.668], [6.934, 2.943, 5.127], [7.255, 12.566, 11.841], [8.808, 5.776, 4.484], [3.865, 4.924, 5.592], [1.175, 2.151, 7.223], [7.163, 8.342, 4.438], [8.743, 11.431, 2.913], [7.607, 3.22, 11.616], [10.457, 7.298, 3.662], [6.24, 4.094, 9.884], [4.561, 6.623, 4.772], [9.063, 0.362, 11.085], [5.163, 1.294, 6.089], [2.669, 8.277, 7.137], [5.48, 0.427, 8.914], [5.721, 9.937, 5.294], [6.576, 5.867, 0.712], [7.709, 9.588, 12.642], [8.108, 10.859, 10.515]], "O": [[7.913, 3.218, 2.826], [5.479, 2.265, 3.161], [12.252, 9.427, 2.586], [9.421, 3.759, 0.737], [2.429, 2.987, 4.978], [6.005, 4.774, 3.723], [3.115, 3.617, 7.578]], "Si": [[0.918, 0.408, 1.857], [9.368, 1.332, 10.003], [5.428, 10.116, 8.35], [5.45, 9.619, 2.079], [2.636, 3.379, 1.773], [2.715, 4.147, 6.066], [0.132, 7.585, 6.092], [10.181, 6.273, 4.699], [1.799, 2.09, 3.669], [11.013, 10.986, 12.649], [5.053, 11.99, 9.674], [3.363, 2.543, 10.7], [9.935, 11.951, 5.872], [0.291, 9.656, 7.211], [3.463, 7.044, 0.217], [8.982, 10.475, 9.376], [4.703, 10.67, 6.097], [2.279, 0.178, 5.084], [1.855, 5.946, 9.422], [10.604, 3.212, 10.651], [3.267, 8.909, 1.616], [11.664, 10.364, 3.822], [0.922, 0.712, 6.92], [2.719, 10.653, 4.763], [9.987, 11.983, 3.531], [7.887, 1.753, 8.249], [0.663, 5.314, 6.185], [1.952, 10.203, 0.219], [10.823, 7.709, 10.891], [5.251, 7.893, 11.648], [6.586, 3.29, 3.746], [7.33, 4.44, 10.814], [0.363, 10.313, 9.466], [12.442, 3.043, 9.205], [12.693, 5.169, 8.377], [11.699, 4.465, 4.779], [7.502, 6.766, 8.591], [3.397, 4.241, 9.099], [12.53, 9.51, 0.943], [6.646, 7.916, 3.111], [7.907, 0.059, 6.61], [2.12, 9.37, 10.754], [12.114, 5.695, 1.284], [8.807, 2.537, 1.652], [10.57, 7.554, 6.641], [6.93, 6.335, 12.081], [5.158, 6.156, 3.489], [1.172, 1.77, 10.521], [12.254, 2.274, 12.104], [9.815, 5.336, 1.106], [10.824, 6.529, 8.832], [3.339, 5.612, 2.085], [11.681, 0.406, 0.606], [7.093, 5.259, 6.876], [2.504, 12.417, 0.385], [11.001, 10.009, 10.493], [5.895, 11.973, 11.89], [8.79, 3.731, 7.449], [6.238, 9.791, 12.665], [10.977, 9.822, 6.074], [4.157, 8.71, 9.708], [11.308, 0.992, 8.783], [5.452, 0.597, 3.057], [3.233, 7.315, 8.123], [4.17, 2.605, 0.173], [0.592, 12.657, 9.167], [10.339, 2.951, 5.875], [11.356, 0.92, 6.482], [4.611, 0.163, 5.286], [9.13, 7.04, 12.376], [12.327, 2.777, 3.16], [12.475, 7.404, 12.523], [0.385, 3.624, 1.083], [4.655, 0.384, 0.778], [1.72, 7.165, 11.42], [10.574, 1.259, 2.476], [9.186, 4.956, 9.43], [7.571, 9.073, 8.097]]}}, "structure_relaxed_by_dft": {"cubic_cell_side_angstrom": 12.748, "positions_angstrom": {"H": [[4.746, 4.904, 9.119], [12.545, 6.181, 2.6], [6.371, 2.122, 8.512], [8.053, 1.667, 0.622], [9.589, 10.732, 0.508], [3.326, 10.781, 3.445], [5.623, 4.6, 6.797], [9.41, 2.535, 4.746], [7.962, 9.345, 6.629], [6.872, 0.095, 2.939], [2.387, 8.507, 2.808], [12.724, 11.379, 4.344], [9.303, 8.125, 0.699], [6.138, 6.696, 9.327], [7.033, 11.752, 7.002], [1.687, 9.576, 4.655], [3.627, 12.088, 9.682], [2.206, 0.231, 11.743], [7.784, 7.516, 2.216], [5.408, 3.458, 0.291], [2.147, 6.212, 2.753], [0.278, 8.024, 4.669], [1.062, 11.825, 2.73], [9.137, 5.597, 2.364], [7.435, 0.62, 5.274], [8.833, 11.786, 8.836], [4.272, 6.502, 7.388], [5.512, 10.821, 2.891], [7.007, 5.976, 5.358], [4.277, 1.492, 10.084], [1.513, 10.524, 6.802], [7.009, 2.914, 5.012], [7.294, 12.468, 11.898], [8.799, 5.862, 4.498], [3.816, 5.011, 5.604], [1.303, 2.171, 7.357], [7.169, 8.274, 4.403], [8.672, 11.526, 3.17], [7.794, 3.307, 11.599], [10.445, 7.402, 3.653], [6.338, 4.076, 9.892], [4.525, 6.594, 4.717], [8.819, 0.434, 11.036], [5.272, 1.201, 6.049], [2.688, 8.235, 7.107], [5.668, 0.438, 9.01], [5.683, 9.821, 5.278], [6.567, 5.818, 0.683], [7.683, 9.524, 12.73], [8.048, 10.54, 10.688]], "O": [[7.839, 3.192, 2.649], [5.443, 2.194, 3.145], [12.291, 9.499, 2.614], [9.497, 3.739, 0.689], [2.476, 2.989, 5.009], [5.932, 4.701, 3.65], [3.136, 3.648, 7.592]], "Si": [[1.024, 0.363, 1.963], [9.18, 1.382, 9.957], [5.411, 10.131, 8.315], [5.385, 9.558, 2.108], [2.622, 3.309, 1.793], [2.708, 4.176, 6.082], [0.189, 7.604, 6.101], [10.175, 6.367, 4.694], [1.79, 2.081, 3.722], [10.966, 10.949, 12.715], [5.119, 11.993, 9.684], [3.416, 2.521, 10.722], [10.055, 12.057, 5.999], [0.369, 9.662, 7.242], [3.451, 7.011, 0.206], [8.9, 10.436, 9.471], [4.679, 10.613, 6.048], [2.276, 0.195, 5.135], [1.86, 5.934, 9.424], [10.678, 2.977, 10.716], [3.206, 8.864, 1.622], [11.678, 10.442, 3.835], [0.946, 0.776, 6.971], [2.667, 10.672, 4.784], [9.992, 12.044, 3.637], [7.786, 1.871, 8.134], [0.643, 5.315, 6.163], [1.95, 10.206, 0.209], [10.819, 7.717, 10.923], [5.237, 7.88, 11.654], [6.571, 3.241, 3.65], [7.454, 4.496, 10.775], [0.346, 10.305, 9.504], [12.484, 3.108, 9.288], [12.679, 5.192, 8.356], [11.682, 4.539, 4.709], [7.311, 6.801, 8.417], [3.424, 4.235, 9.125], [12.533, 9.512, 0.958], [6.629, 7.849, 3.08], [7.938, 0.1, 6.572], [2.124, 9.367, 10.763], [12.159, 5.643, 1.264], [8.841, 2.502, 1.568], [10.627, 7.623, 6.646], [6.946, 6.345, 12.078], [5.122, 6.102, 3.439], [1.217, 1.762, 10.522], [12.268, 2.055, 12.169], [9.86, 5.311, 1.1], [10.851, 6.58, 8.837], [3.296, 5.559, 2.049], [11.748, 0.279, 0.77], [6.92, 5.311, 6.666], [2.49, 12.415, 0.356], [10.976, 10.029, 10.531], [5.912, 11.919, 11.915], [8.671, 3.854, 7.303], [6.212, 9.747, 12.71], [11.064, 9.898, 6.103], [4.159, 8.712, 9.704], [11.259, 1.037, 8.956], [5.443, 0.53, 3.029], [3.244, 7.294, 8.118], [4.202, 2.574, 0.211], [0.561, 12.663, 9.187], [10.298, 3.061, 5.833], [11.381, 1.126, 6.619], [4.615, 0.11, 5.267], [9.137, 7.042, 12.423], [12.342, 2.79, 3.181], [12.488, 7.402, 12.551], [0.381, 3.535, 1.067], [4.654, 0.333, 0.763], [1.713, 7.162, 11.407], [10.58, 1.284, 2.536], [8.988, 5.247, 9.157], [7.555, 9.115, 8.042]]}}, "run_times": ["melt and quenches on learned NEPs in LAMMPS, and an anneal on PET-MAD-S 1.6, 6 runs (134 to 136 atoms): 5,579 to 7,730 s each on 4 vCPUs (AMD EPYC).", "r²SCAN+rVV10 relaxation in VASP, 6 runs (134 to 136 atoms): 1,006 to 2,780 s each on 16 vCPUs (AMD EPYC, Intel Xeon).", "r²SCAN response to a field in VASP, 3 runs (135 to 136 atoms): 1,773 to 4,320 s each on 16 vCPUs (AMD EPYC).", "r²SCAN+rVV10 force constants in VASP, 3 runs (135 to 136 atoms): 1,512 to 2,163 s each on 16 vCPUs (AMD EPYC).", "r²SCAN+rVV10 elastic constants in VASP, 6 runs (134 to 136 atoms): 1,696 to 3,259 s each on 16 vCPUs (AMD EPYC, Intel Xeon).", "HSE06 levels in VASP, 4 runs (134 to 136 atoms): 265 to 358 s each on 16 vCPUs (AMD EPYC).", "r²SCAN optical spectrum in VASP, 4 runs (134 to 136 atoms): 1,056 to 2,098 s each on 16 vCPUs (AMD EPYC, Intel Xeon).", "r²SCAN response to a field in VASP (again, by damped steps, as the Born charges had missed their sum rule) (136 atoms): 13,735 s on 16 vCPUs (AMD EPYC).", "r²SCAN response to a field in VASP, with no result: 312 s on 16 vCPUs (AMD EPYC)."]}